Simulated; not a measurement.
{"formula": "V3Ge", "space_group": "Pm-3n", "property": "the elastic constants, and the bulk, shear and Young's moduli", "method": {"name": "small strains, starting from the crystal as relaxed in optB86b-vdW", "program": "VASP 6.6.1", "run_in": "optB86b-vdW", "as_run": ["VASP strained the relaxed crystal, in optB86b-vdW."], "in_general": "The cell is strained slightly along each independent direction, its atoms are relaxed, and the elastic constants are read from the stresses, in the ground state's own method and magnetic order. The moduli are Hill's means for a dense polycrystal at 0 K. They say how a perfect crystal gives at first, and nothing of when it yields or breaks. Our DFT code, VASP or ABINIT gives the forces and stresses, and our own scripts fit the constants to them. Outside our DFT code they also relax the atoms, and they correct VASP's stress for its cutoff."}, "notes": ["VASP strained the relaxed crystal, in optB86b-vdW."], "values": {"bulk_modulus_in_GPa": 194, "shear_modulus_in_GPa": 46, "Young's_modulus_in_GPa": 128}, "structure": {"cell": {"a": 4.727}, "sites": [["V", "6c", 0.25, 0, 0.5], ["Ge", "2a", 0, 0, 0]], "relaxed_in": "optB86b-vdW", "starting_structure": "a measured one from the Crystallography Open Database"}, "notes_on_the_results": {"notes": ["Elastic constants in GPa (atoms relaxed under strains of about 2%): C₁₁ = 250, C₁₂ = 167, C₄₄ = 49.4.", "A polycrystal, by Hill's mean: bulk modulus 194 GPa, shear modulus 46.2 GPa, Young's modulus 128 GPa, Poisson's ratio 0.39."]}, "run_times": {"this_calculation": ["The learned potential PET-OMat, finite-difference Hessian to precondition DFT's relaxation, 2 runs (8 atoms): 7 to 8 s each on 4 vCPUs (AMD EPYC).", "VASP, optB86b-vdW relaxation in a fixed cell for the elastic constants, 2 runs (8 atoms, 14×14×14 k-mesh): 20 min (3 steps) and 34 min (5 steps) on 16 vCPUs.", "Together these used 14 vCPU-hours."]}}